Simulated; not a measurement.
{"formula": "Mg2Cu", "space_group": "Fddd", "property": "orbital make-up of the electronic states", "method": {"name": "r²SCAN, with Löwdin's projections of the states", "program": "our DFT code", "known_error": "In our tests on 61 crystals, our DFT code and VASP agreed within 0.05 eV on a centre and 1 point on a share nine times in ten, but another choice of orbitals often changes a share by 10 to 60% of itself, and typically moves a centre by 0.1 eV, or by 0.3 for an early metal's d and 0.7 for a metal's p."}, "notes": ["Our DFT code projects the states on free atoms' orbitals, made orthogonal by Löwdin's method, and our own script averages over energy, so counts and shares are approximate.", "A shell's centre is the mean energy of the middle 80% of its filled states, over all its element's atoms, and its marks are the means around their 10% and 90% points. Its count includes its share of the bonds, so a formally empty shell has one too.", "Energies are from the Fermi level, and states are counted down to −12 eV. A shell may have gaps between its marks, so its centre is a mean and needn't be a level. Weight in a distant band can pull a mark far out, and the centre too.", "Densities of states are of both spins, and are converged to about 5%, except beside narrow peaks and in dips. Those at the Fermi level are averaged over about 0.1 eV, so beside a steep edge they take in its tail."], "caution": "Some of these results are doubtful; see the notes after them.", "structure": {"origin_choice": 2, "cell": {"a": 5.199, "b": 8.986, "c": 18.229}, "sites": [["Mg", "16f", 0.125, 0.2903, 0.125], ["Mg", "16g", 0.125, 0.125, 0.5413], ["Cu", "16g", 0.125, 0.125, 0.2516]], "relaxed_in": "r²SCAN", "starting_structure": "a measured one from the Crystallography Open Database"}, "values": {"filled_shells": {"Cu 3d": {"electrons_per_atom": 9.8, "centre_eV": -3.39, "lower_mark_eV": -4.0, "upper_mark_eV": -2.7}}, "states_at_the_fermi_level_per_eV_per_atom": 0.28, "mean_states_per_eV_per_atom_in_ranges_from_the_fermi_level": {"−1.5 to 0 eV": 0.34, "−0.3 to 0 eV": 0.28, "0 to 0.3 eV": 0.32, "0 to 1.5 eV": 0.33}, "shares_at_the_fermi_level_percent": {"Cu 3d": 7, "the rest": 93}, "states_at_the_fermi_level_per_eV_per_atom_of_its_element": {"Cu 3d": 0.058}}, "ground_state": {"method": "r²SCAN", "program": "our DFT code", "energy_above_hull_meV_per_atom": 0, "magnetic_order": "none"}, "notes_on_the_results": {"notes": ["Within 1.5 eV of the Fermi level the density of states, per eV and atom and averaged over about 0.1 eV, is highest (0.39) at −0.90 eV. Within 1.5 eV of the Fermi level it is lowest (0.27) at −0.10 eV.", "The rest of the states lies in shells that aren't named, such as most elements' outer s, or in no orbital, as between the atoms. At the Fermi level it is so large that the named shells are a poor description. Most metals' empty p shells aren't projected on, so their neighbours' counts and shares take in part of that weight."]}, "run_times": {"this_property": ["Our DFT code, r²SCAN single point with density of states (12 atoms, 8×8×8 k-mesh, 15×15×15 k-mesh for the density of states): 37 s on 16 vCPUs (AMD EPYC)."]}}